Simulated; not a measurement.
{"material": "amorphous Si₃N₄", "defect": "Li in place of Si", "method": "These results are calculated by density functional theory, in the hybrid HSE06 unless a key names another functional. The film is modelled by 6 periodic cells, with no surface, which were chosen from 32 for a low energy, a wide gap and few dangling bonds. First learned NEP potentials quenched them from the melt at about 20 K/ps and a chosen density, with springs against gas molecules, and the learned PET-MAD-S 1.6 annealed those. r²SCAN then aged each by keeping whichever of over 100 local disturbances lowered it, and r²SCAN+rVV10 relaxed it to zero stress. Plain r²SCAN then relaxed its atoms once more. Each site is a random Si atom of a cell. The film only relaxes about the defect, and isn't melted or annealed with it, so an impurity that was there during growth may be bonded otherwise. Our plane-wave PAW DFT code relaxed each charge at fixed volume and spin, first in r²SCAN (500 eV) from distorted starts and from the neighbouring charges' structures, and then in HSE06 (450 eV) from the best of those, at Γ. Spin–orbit coupling and zero-point motion are left out. Charged cells have Kumagai and Oba's correction, and vertical levels that of Gake et al., both in our own code, with the film's dielectric constants from perturbation theory in r²SCAN, at Γ in one to three of its cells.", "known_error": "In our tests, mostly on vacancies, H and main-group guests in oxides and nitrides, a site's thermodynamic level in HSE06 moved by 0.05 eV in VASP at the same structures (root mean square), by 0.2 in a cell four times as large, and by 0.2 with 60% more starts, which moved a mean of six sites by 0.1. Most hardly moved, and a few by 1 eV or more. Those starts moved HSE06's vertical levels by 0.4 eV, and formation energies in both HSE06 and r²SCAN by 0.2, apart from two sites in Si₃N₄. Where we compared them, HSE06's gaps of such cells lay from about 1.5 eV under measured ones (SiO₂ and AlN) to about 1 over (Nb₂O₅), so whether a level near an edge is in a real film's gap isn't settled.", "check_against_measurements": "We found no measured level of an identified defect in an amorphous nitride. In HSE06, eleven vertical levels in amorphous oxides were 0.9 eV from measured absorption, photoemission and detrapping energies (root mean square), which misses our bar of 0.6, though an absorption also has the attraction that these leave out. The error in a change was 1.2 eV, against 2.1 for predicting none. HSE06's thermodynamic levels in two silicate glasses failed against redox potentials in melts: under 80% of pairs were in order, and changes were worse than predicting none. A melt compensates each charge and these cells don't, and the errors follow the defect's charge, by about 1 eV for each unit.", "definitions": "A level is the Fermi level at which two relaxed charges are equal in energy, whatever barrier lies between them. A vertical level keeps the atoms of its first charge, and has no attraction between electron and hole. Each method's edges are its own highest filled and lowest empty levels of the same cell with nothing added. They can be tail states, and they and the film's own traps can lie on the miscoordinated atoms that a fast quench leaves. U is the level at which a charge gains an electron less that at which it loses one. It is given only at sites where every carrier is on or beside the defect, and the spin on the Li changes in both steps with no bond between anions made or broken, so its mean needn't be the difference of the mean levels. A carrier counts as spread if under about half of it lies in a sphere of 15 atoms' volume. So small a cell can't hold a shallow, hydrogen-like state. A state with no unpaired electron is spin-restricted. Each method has its own state of each charge, which is the lowest that it found, except that one with a spread carrier has to be 0.7 eV lower to count, and one with a carrier trapped elsewhere 0.5 eV. Charges that weren't tried can be lower, as the film itself can trap further carriers. A bond is any contact within 0.45 Å of the covalent radii's sum that no third atom bridges at over 80°. Formation energies have the Fermi level at the method's own valence edge, and exchange atoms with bcc Li and Si. They leave out what the glass itself gained, where undoing the defect shows a gain. If the Li held all the change, its formal valence would be the charge plus 4. An atom's spin or share is that in its Voronoi cell.", "charges_tried": ["−1", "−2", "−3"], "site": "6 of 6", "place_angstrom": [1.17, 6.35, 0.41], "bonds_of_the_Si_that_was_there_in_r2scan": "N at 1.60, N at 1.75, N at 1.79, N at 1.84 Å", "the_host_cells_atoms_by_number_of_bonds_in_r2scan": {"N": {"2": 1, "3": 60, "4": 3}, "Si": {"4": 46, "5": 2}}, "structure_before_relaxing_made_from_the_r2scan_host": {"lattice_angstrom": [[10.866, -0.088, 0.295], [-0.088, 10.494, 0.04], [0.295, 0.04, 10.724]], "positions_angstrom": {"N1": [0.56, 8.47, 8.02], "N2": [6.77, 1.31, 4.65], "N3": [5.46, 4.02, 6.15], "N4": [11.08, 0.32, 6.67], "N5": [6.6, 5.44, 7.87], "N6": [0.58, 2.93, 6.94], "N7": [1.44, 10.17, 0.39], "N8": [7.88, 6.0, 10.3], "N9": [8.5, 2.17, 2.71], "N10": [9.16, 0.1, 4.57], "N11": [7.4, 5.54, 5.11], "N12": [8.8, 4.0, 6.97], "N13": [10.14, 1.67, 0.5], "N14": [2.56, 9.46, 6.2], "N15": [0.53, 8.18, 5.36], "N16": [10.78, 8.97, 2.85], "N17": [2.85, 3.93, 5.92], "N18": [7.27, 5.29, 2.46], "N19": [3.77, 9.6, 8.88], "N20": [6.74, 8.08, 8.52], "N21": [9.9, 2.83, 4.82], "N22": [2.49, 5.02, 10.79], "N23": [3.82, 8.86, 0.98], "N24": [2.73, 0.16, 2.77], "N25": [8.17, 10.1, 2.03], "N26": [4.64, 6.51, 2.17], "N27": [5.17, 9.72, 3.69], "N28": [9.37, 2.07, 8.68], "N29": [5.74, 4.02, 1.01], "N30": [5.74, 1.39, 2.04], "N31": [5.2, 10.49, 7.02], "N32": [3.22, 2.82, 1.86], "N33": [2.08, 2.42, 10.16], "N34": [2.97, 1.57, 7.5], "N35": [4.16, 4.04, 8.75], "N36": [0.48, 3.46, 2.01], "N37": [10.99, 0.88, 2.86], "N38": [0.36, 0.39, 8.91], "N39": [8.87, 3.8, 0.54], "N40": [10.94, 6.4, 10.22], "N41": [3.0, 8.14, 3.52], "N42": [2.31, 6.0, 8.01], "N43": [2.71, 6.46, 5.18], "N44": [4.73, 4.79, 3.91], "N45": [5.19, 7.09, 4.96], "N46": [8.89, 6.88, 6.83], "N47": [2.33, 7.55, 10.11], "N48": [9.02, 7.32, 1.6], "N49": [9.65, 6.61, 4.09], "N50": [7.03, 9.1, 5.88], "N51": [7.68, 1.71, 10.8], "N52": [6.64, 2.66, 8.36], "N53": [9.05, 9.47, 7.54], "N54": [0.88, 6.53, 1.98], "N55": [0.31, 5.39, 5.89], "N56": [9.08, 8.6, 9.98], "N57": [6.46, 8.27, 0.68], "N58": [6.57, 10.36, 9.38], "N59": [4.82, 1.87, 10.21], "N60": [4.96, 6.52, 9.99], "N61": [7.26, 7.85, 3.43], "N62": [4.25, 1.96, 4.33], "N63": [1.7, 2.18, 4.42], "N64": [8.2, 1.24, 6.52], "Si65": [0.89, 9.34, 6.56], "Si66": [2.95, 9.13, 10.43], "Si67": [10.32, 6.74, 5.67], "Si68": [1.88, 3.47, 0.88], "Si69": [6.73, 0.32, 6.06], "Si70": [2.07, 5.41, 6.33], "Si71": [3.76, 9.37, 2.68], "Si72": [5.75, 5.49, 5.22], "Si73": [10.85, 1.45, 8.01], "Si74": [4.27, 3.53, 5.05], "Si75": [6.41, 1.53, 9.67], "Si76": [9.79, 2.87, 1.7], "Si77": [5.62, 3.99, 7.84], "Si78": [3.48, 2.45, 9.13], "Si79": [1.11, 10.22, 2.11], "Si80": [9.62, 10.22, 3.07], "Si81": [3.46, 5.54, 9.41], "Si82": [9.39, 6.96, 10.65], "Si83": [1.24, 7.14, 8.8], "Si84": [5.44, 9.52, 8.44], "Si85": [6.53, 6.42, 9.26], "Si86": [8.01, 6.3, 3.68], "Si87": [8.48, 1.75, 4.43], "Si88": [5.54, 5.07, 2.37], "Si89": [2.92, 1.78, 3.28], "Si90": [7.44, 4.7, 0.83], "Si91": [7.69, 8.43, 1.91], "Si92": [6.12, 8.46, 4.52], "Si93": [4.84, 7.47, 0.77], "Si94": [11.19, 2.34, 3.77], "Si95": [7.95, 5.44, 6.74], "Si96": [9.18, 2.37, 10.31], "Si97": [10.43, 7.3, 2.68], "Si98": [4.79, 2.54, 1.08], "Si99": [10.35, 3.78, 6.24], "Si100": [3.87, 6.66, 3.83], "Si101": [8.17, 2.56, 7.61], "Si102": [7.41, 8.99, 9.97], "Si103": [7.93, 8.29, 7.11], "Si104": [7.45, 1.14, 1.7], "Si105": [10.16, 9.35, 8.9], "Si106": [2.25, 8.09, 5.03], "Si107": [3.48, 10.44, 7.3], "Si108": [5.49, 0.96, 3.66], "Si109": [2.04, 2.47, 6.17], "Si110": [0.99, 1.05, 10.33], "Si111": [9.46, 0.06, 6.2], "Li112": [1.17, 6.35, 0.41]}}, "gap_in_hse06_ev": 3.91, "gap_in_r2scan_ev": 3.02, "levels": [{"charges": "−1/−2", "above_valence_edge_in_hse06_ev": 1.45, "below_conduction_edge_in_hse06_ev": 2.46, "above_valence_edge_in_r2scan_ev": 0.82, "notes_on_hse06": ["Here the spin changes on the atoms beside the Li, and hardly on the Li itself."]}, {"charges": "−2/−3", "above_valence_edge_in_hse06_ev": 3.72, "below_conduction_edge_in_hse06_ev": 0.19, "above_valence_edge_in_r2scan_ev": 3.03, "notes_on_hse06": ["Here the spin changes on the atoms beside the Li, and hardly on the Li itself."]}], "vertical_levels": [{"from_charge": "−2", "to_charge": "−1", "above_valence_edge_in_hse06_ev": 0.53, "below_conduction_edge_in_hse06_ev": 3.38}, {"from_charge": "−2", "to_charge": "−3", "above_valence_edge_in_hse06_ev": 4.62, "below_conduction_edge_in_hse06_ev": -0.71, "notes_on_hse06": ["Here it lies within the conduction band."]}, {"from_charge": "−3", "to_charge": "−2", "above_valence_edge_in_hse06_ev": 2.9, "below_conduction_edge_in_hse06_ev": 1.01}], "states_in_hse06": [{"charge": "−1", "unpaired_electrons": 0, "carriers": "on or beside the defect", "lowest_of_the_charges_tried_at_fermi_levels": "below 1.45 eV", "formation_energy_in_r2scan_ev": 6.11, "correction_included_in_hse06_ev": 0.32, "bonds_of_the_added_Li": "N at 1.92, N at 1.99, N at 2.05 Å", "new_bonds_between_anions": ["N47–N54 at 1.49 Å"], "other_minima": [{"uncorrected_energy_over_this_in_hse06_ev": 0.09, "unpaired_electrons": 0}, {"uncorrected_energy_over_this_in_hse06_ev": 0.11, "unpaired_electrons": 2}], "unpaired_electrons_tried_in_either_method": [0, 2], "starts": {"HSE06": 5, "r²SCAN": 25}, "largest_force_ev_per_angstrom": 0.023, "relaxed_positions_of_atoms_that_moved_over_0.15_angstrom": {"N11": [7.54, 5.49, 4.99], "N22": [2.69, 4.87, 10.85], "N40": [10.58, 6.18, 9.85], "N43": [2.81, 6.47, 5.3], "N46": [8.91, 6.92, 6.66], "N47": [1.87, 7.65, 10.46], "N49": [9.9, 6.54, 3.81], "N54": [1.05, 7.19, 1.07], "Si66": [2.83, 9.1, 10.52], "Si67": [10.4, 6.73, 5.5], "Si72": [5.88, 5.45, 5.13], "Si82": [9.28, 6.91, 10.51], "Si83": [1.07, 7.04, 8.99], "Si86": [8.17, 6.31, 3.54], "Si97": [10.57, 7.46, 2.28], "Li112": [0.54, 5.48, 0.38]}}, {"charge": "−2", "unpaired_electrons": 1, "carriers": "on or beside the defect", "lowest_of_the_charges_tried_at_fermi_levels": "above 1.45 eV and below 3.72 eV", "formation_energy_in_r2scan_ev": 6.93, "correction_included_in_hse06_ev": 0.96, "bonds_of_the_added_Li": "N at 1.83, N at 2.03, N at 2.06, N at 2.19 Å", "atoms_with_most_spin": [{"atom": "N54", "spin": 0.87, "from_the_added_atom_angstrom": 1.8, "bonds": "Si at 1.66, Li at 1.83 Å"}], "unpaired_electrons_tried_in_either_method": [1], "starts": {"HSE06": 3, "r²SCAN": 15}, "largest_force_ev_per_angstrom": 0.023, "relaxed_positions_of_atoms_that_moved_over_0.15_angstrom": {"N22": [2.93, 4.64, 10.71], "N33": [2.07, 2.38, 10.32], "N34": [2.75, 1.39, 7.19], "N35": [4.23, 4.29, 8.68], "N40": [10.74, 6.35, 9.99], "N47": [2.45, 7.4, 9.98], "N54": [0.99, 6.45, 2.13], "N58": [6.46, 10.43, 9.45], "N59": [4.84, 2.14, 10.35], "Si78": [3.52, 3.19, 9.76], "Si81": [3.41, 5.85, 9.46], "Si98": [4.83, 2.62, 1.24], "Li112": [1.02, 6.03, 0.35]}}, {"charge": "−3", "unpaired_electrons": 0, "lowest_of_the_charges_tried_at_fermi_levels": "above 3.72 eV", "formation_energy_in_r2scan_ev": 9.95, "correction_included_in_hse06_ev": 2.06, "bonds_of_the_added_Li": "N at 1.76, N at 2.03, N at 2.08, N at 2.26 Å", "unpaired_electrons_tried_in_either_method": [0], "starts": {"HSE06": 2, "r²SCAN": 9}, "largest_force_ev_per_angstrom": 0.035, "relaxed_positions_of_atoms_that_moved_over_0.15_angstrom": {"N22": [2.95, 4.65, 10.7], "N33": [2.06, 2.41, 10.34], "N34": [2.75, 1.4, 7.18], "N35": [4.23, 4.29, 8.67], "N40": [10.74, 6.36, 9.97], "N47": [2.48, 7.41, 9.93], "N54": [1.08, 6.41, 2.13], "N58": [6.46, 10.44, 9.45], "N59": [4.84, 2.15, 10.35], "Si68": [1.86, 3.52, 1.05], "Si78": [3.52, 3.21, 9.78], "Si81": [3.41, 5.86, 9.45], "Si97": [10.61, 7.16, 2.66], "Si98": [4.83, 2.63, 1.24], "Li112": [1.06, 6.16, 0.39]}}]}